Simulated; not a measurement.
{"formula": "Cd2GeI6", "space_group": "R-3m", "property": "electric field gradients and quadrupole couplings", "method": {"name": "r²SCAN+rVV10", "program": "dft", "known_error": "In our tests on 74 crystals, 83 quadrupole couplings of various elements lay typically 10% from the measured ones, and within 25% four times in five, though small ones can be far off."}, "notes": ["The gradients are for atoms at rest. Vzz is the tensor's principal value of largest size. A coupling is the size of eQVzz/h, for the isotope's tabulated quadrupole moment Q (Stone, IAEA, INDC(NDS)-0833, 2021). A site's number counts its element's sites in the structure's order.", "Spin–orbit coupling is left out, which can move the gradients at and beside I. In our tests it moved some heavy elements' by next to nothing, and Bi's in Bi₂Se₃ by over half.", "The remaining notes are on the crystal's structure and ground state.", "The gap of a halide in r²SCAN+rVV10 is typically 25 to 35% too narrow, by our tests."], "structure": {"cell": {"a": 4.238, "c": 62.205}, "sites": [["Cd", "6c", 0, 0, 0.4445], ["Ge", "3a", 0, 0, 0], ["I", "6c", 0, 0, 0.0834], ["I", "6c", 0, 0, 0.1945], ["I", "6c", 0, 0, 0.3053]], "relaxed_in": "r²SCAN+rVV10", "starting_structure": "a calculated one, made by putting other elements into a structure from the Materials Project or the Crystallography Open Database and relaxing it with the learned potential PET-OMat"}, "values": {"sites": {"Cd": {"Vzz_1e21_V_per_m2": -0.071, "asymmetry": 0.0}, "Ge": {"Vzz_1e21_V_per_m2": 0.4, "asymmetry": 0.0, "isotope": "73Ge", "quadrupole_coupling_size_MHz": 1.89, "highest_NQR_line_MHz": 0.315}, "I1": {"Vzz_1e21_V_per_m2": -4.44, "asymmetry": 0.0, "Vzz_axis": "along c", "isotope": "127I", "quadrupole_coupling_size_MHz": 73.8, "highest_NQR_line_MHz": 22.1}, "I2": {"Vzz_1e21_V_per_m2": -4.52, "asymmetry": 0.0, "Vzz_axis": "along c", "isotope": "127I", "quadrupole_coupling_size_MHz": 75.2, "highest_NQR_line_MHz": 22.6}, "I3": {"Vzz_1e21_V_per_m2": 0.7, "asymmetry": 0.0, "Vzz_axis": "along c", "isotope": "127I", "quadrupole_coupling_size_MHz": 11.6, "highest_NQR_line_MHz": 3.47}}}, "ground_state": {"method": "r²SCAN+rVV10", "program": "dft", "energy_above_hull_meV_per_atom": 0, "magnetic_order": "none"}, "notes_on_the_results": {"notes": ["By Löwdin's projections, I1's p orbital along the axis of Vzz holds 1.86 electrons, and the two across it 1.84 each on average; I2's p orbital along the axis of Vzz holds 1.86 electrons, and the two across it 1.84 each on average; I3's p orbital along the axis of Vzz holds 1.72 electrons, and the two across it 1.70 each on average. These counts move charge from anions to cations, so they compare only between sites with like neighbours, and to about 0.03 electron. In our tests an imbalance of under 0.2 electron followed the gradient poorly."]}, "run_times": {"this_property": ["r²SCAN+rVV10 single point with electric field gradients (9 atoms, 169 k-points): 33 s on 4 vCPUs (Intel Xeon).", "r²SCAN+rVV10 single point (9 atoms, 169 k-points): 48 s on 4 vCPUs (Intel Xeon).", "Together these used 5.4 vCPU-minutes."]}}